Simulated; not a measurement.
{"formula": "Cr5S8", "space_group": "C2/m", "property": "surface energy and work function", "of": {"face": "(2 0 -1)", "terminations": ["3 S, with S at 0.16 Å beneath it as cut", "Cr, with 3 S at 1.38 Å beneath it as cut"]}, "method": {"name": "r²SCAN on a slab", "program": "dft", "known_error": "In our r²SCAN tests on four faces of Fe and Ni, work functions were 0.25 to 1.0 eV too low, and Fe's mean surface energy matched measurement; other magnets' are untested."}, "notes": ["The slab was started in the crystal's magnetic order, and no other was tried at the face.", "The surface stress is rough: in our test on one face of a metal, it went from 0.8 to 1.9 N/m with the mesh and the thickness.", "The moments are sizes, for each element's outermost atoms, however deep those lie. Each is within a sphere whose radius is about 0.4 of its atom's shortest bond, so a change in that bond at the face changes the value by that alone.", "The cut breaks 7.3 Cr–S (2.40 to 2.44 Å) and 2.4 Cr–Cr (2.89 Å) bonds per nm², for the two new faces together.", "The slab's two sides differ, so its energy and stress are their means, and any pair of numbers is in the order of the terminations.", "The slab is bare and stoichiometric. A learned potential (PET-OMat) chose its cut and starting positions, from which r²SCAN relaxed it, with its middle held. A reconstruction may have been missed, and no other thickness was tried.", "The remaining notes are on the crystal's structure and ground state.", "Without a U, r²SCAN can turn an insulating sulfide or selenide with moments into a metal, as r²SCAN did GaV₄S₈ in our tests, though most such metals had no gap in HSE06 either.", "r²SCAN can give a metal moments that are too large, or that the real one lacks, and can choose the wrong order.", "r²SCAN's large moments on Cr made several metals' volumes over 5% too large in our tests."], "caution": "The crystal's structure or ground state is in some doubt; see the notes after the results.", "values": {"mean_surface_energy_J_per_m2": 0.7, "work_function_eV": [6.57, 3.99], "mean_tensile_surface_stress_averaged_over_directions_N_per_m": 0.5, "outer_atoms_move_out_from_slab_middle_A": [{"S": 0.03}, {"Cr": -0.31}], "moment_within_spheres_of_topmost_atoms_μB": [{"Cr": 2.61}, {"Cr": 2.88}], "their_moment_within_spheres_in_the_crystal_μB": [{"Cr": 2.6}, {"Cr": 2.55}]}, "structure": {"cell": {"a": 10.976, "b": 6.868, "c": 8.033, "beta": 131.8}, "sites": [["Cr", "2a", 0, 0, 0], ["Cr", "4h", 0, 0.2725, 0.5], ["Cr", "4i", 0.2662, 0, 0.0059], ["S", "4i", 0.0207, 0, 0.3224], ["S", "4i", 0.4581, 0, 0.6722], ["S", "8j", 0.213, 0.2389, 0.1702]], "relaxed_in": "r²SCAN", "starting_structure": "a calculated one from the Materials Project", "slab": {"atoms": 26, "thickness_A": 11.0, "surface_cell": {"a": 6.9, "b": 6.9, "gamma": 120.3}}}, "ground_state": {"method": "r²SCAN", "program": "dft", "energy_above_hull_meV_per_atom": 29, "magnetic_order": "ferrimagnetic", "kind_of_order_is_decided_in_this_method": false}, "notes_on_the_results": {"notes": ["Another cut of this face gives 0.64 J/m².", "The remaining notes are on the crystal's structure and ground state.", "Learned potentials relaxed some other structures of this formula and put them higher, and DFT didn't calculate them, so one may still be lower.", "The magnetic order is undecided, since the lowest states are too close to rank with confidence.", "Against the structure on which the magnetic orders were first compared, the lowest one's relaxation strains the crystal by up to 1.8% and shifts atoms by up to 0.06 Å."]}, "run_times": {"this_property": ["The learned potential PET-OMat, first guess at the structure, which DFT may not use (13 atoms): 12 s on 4 vCPUs (AMD EPYC).", "The learned potential PET-OMat, screening and relaxations of candidate slabs, 3 runs (at most 96 atoms): from 81 s (1 face) to 3.8 min (14 faces) on 16 vCPUs (AMD EPYC), summing to 6.7 min.", "r²SCAN relaxation in a fixed cell, 4 runs (spin-polarised, cell with vacuum): from 62 s (26 atoms, 36 k-points, 6 steps) to 3.6 min (52 atoms, 24 k-points, 7 steps) on 16 vCPUs (AMD EPYC), summing to 7.0 min.", "r²SCAN single point, 8 runs (spin-polarised): from 39 s (13 atoms, 768 k-points) to 2.4 min (26 atoms, 480 k-points) on 16 vCPUs (AMD EPYC), summing to 11 min.", "Together these used 6.6 vCPU-hours.", "These runs were for 4 cuts of its faces together."]}}